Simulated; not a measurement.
{"material": "amorphous Dy₀.₆Ga₀.₄O₁.₅ on Si", "family": "amorphous insulators on silicon, germanium and other cubic channels", "design": {"channel": "Si", "host": "Dy", "guest": "Ga", "share": 0.4, "nitrogen": 0}, "what": "band alignment of amorphous Dy₀.₆Ga₀.₄O₁.₅ and Si(001), as the mean of 10 stacks", "method": "A stack is periodic, with two abrupt interfaces on Si(001), and has no native oxide, interlayer, hydrogen or fixed charge. The insulator has just enough extra anions to take the electrons of the faces' cut bonds. The insulator was melted and quenched between the faces by the learned potential PET-MAD, with every mass set to 25 u, under restraints that keep the channel whole, its back bonds free of anions, the anions apart and the film unpolarised. Then r²SCAN relaxed it for up to about eight steps at one k-point, with the channel's inner planes held, and lined up the two sides by the potentials at their atoms. The insulator's edges are medians over 6 cells of the glass alone, which PET-MAD quenched and r²SCAN relaxed. They are from PBE0 with 1/ε∞ of exact exchange, in one snapshot of PET-MAD's zero-point and 300 K vibrations. The channel's edges are HSE06's at r²SCAN's lattice, with the valence edge raised as spin–orbit coupling raises r²SCAN's. The code is our DFT code, but for the channel's lattice and spin–orbit shift and the glass's ε∞, which are VASP's. The optical permittivity is from r²SCAN in VASP.", "check_against_measurements": {"summary": "This method failed its check, against internal photoemission from one group on 12 channels and photoemission from seven groups on silicon. Between channels, a change in the insulator's conduction edge over the channel's valence edge was 0.68 eV off (root mean square), where 0.5 was allowed and predicting no change gives 0.70. A change of insulator was 0.69 eV off for electrons, against 0.64, and 0.87 for holes, against 0.92. Without silica, both were about twice as far off as predicting no change. Against internal photoemission, the conduction edges of insulators other than silica lay 0.5 eV too low on silicon, on average, and 0.5 eV too high on germanium. Barriers for holes were 0.7 eV too high on average, and Al₂O₃'s and HfO₂'s on silicon 0.9 to 2.3 eV too high. Nine of the alloy channels weren't compared, SiGe among them. The channel's gap, which the barrier for electrons subtracts, is unchecked, as are the density, the permittivity and the bonds.", "properties": {}}, "known_limit": "Where our DFT code holds a lanthanide's 4f shell in the core, it uses pslibrary's PAW files with an added f projector. That projector was set by agreement with VASP, so a repeat in VASP isn't wholly independent.", "caveats": ["The potential feels no long-range field, and it sets where the ions near the interface end up, and so the interface's dipole. Melting eight pairs again in r²SCAN moved their mean barriers by up to 0.7 eV, and the standard errors leave that out.", "A stack has a gap if r²SCAN gives it over 0.3 eV at its one k-point. The others are averaged in, and the mean is unsound if they are the majority.", "The learned potential treated Dy as Y. DFT has Dy with its 4f shell in the core, so the edges leave out any 4f levels.", "By our own rule, a cell is partly crystallised if its cations' strongest Bragg peak is over half a perfect crystal's. Glassy ones have 0.15 to 0.4 of it, and some lie between.", "The hybrid's gaps of these glasses can miss those of real films by about 2 eV either way. Silica's is 9.9 eV against a measured 8.9 (Afanas'ev and Stesmans, 2000)."], "against_photoemission": "This very pair wasn't compared. This design may miss by another amount.", "percent_of_stacks_with_a_gap": 90.0, "channel_gap_ev": 1.117, "values": {"electron_barrier_ev": 1.11, "hole_barrier_ev": 3.107, "insulator_gap_ev": 5.335, "density_g_cm3": 7.137, "optical_permittivity": 3.65}, "standard_errors_of_sampling": {"electron_barrier_ev": 0.098, "hole_barrier_ev": 0.101, "insulator_gap_ev": 0.059, "density_g_cm3": 0.055, "optical_permittivity": 0.021}, "standard_deviation_between_stacks_ev": 0.275, "with_the_glass_edges_from": {"r2scan": {"electron_barrier_ev": 0.442, "hole_barrier_ev": 1.991}, "hse06": {"electron_barrier_ev": 0.792, "hole_barrier_ev": 2.679}, "dielectric_dependent_pbe0_at_rest": {"electron_barrier_ev": 1.204, "hole_barrier_ev": 3.221}}, "partly_crystallised_but_counted_with_the_rest": {"stacks": "0 of 10", "cells_of_the_glass": "0 of 6"}, "definitions": "The barrier for holes is the channel's valence edge less the insulator's, and that for electrons is the insulator's conduction edge less the channel's. By our own rule, the glass's valence edge passes over one filled level for every 20 anions, which in oxides usually puts it 0.2 to 0.7 eV under the highest, and with nitrogen can put it further. Its conduction edge passes over up to as many empty levels that are spread over fewer than ten atoms.", "run_times": ["r²SCAN and HSE06 on the channel's crystal in our DFT code (8 atoms): 26 s on 16 vCPUs (Intel Xeon).", "melt, quench and vibrations of the glass with PET-MAD, 6 runs (105 atoms): 1,174 to 2,427 s each on 4 vCPUs (AMD EPYC, Intel Xeon).", "r²SCAN relaxation of the glass in our DFT code, 6 runs (105 atoms): 135 to 325 s each on 16 vCPUs (AMD EPYC, Intel Xeon).", "levels of the glass in our DFT code, once with HSE06 and twice with dielectric-dependent PBE0, 6 runs (105 atoms): 336 to 485 s each on 16 vCPUs (AMD EPYC, Intel Xeon).", "melt and quench of the insulator on the channel with PET-MAD, 10 runs (224 atoms): 1,111 to 2,996 s each on 16 vCPUs (AMD EPYC).", "r²SCAN relaxation of the stack in our DFT code, 10 runs (224 atoms): 106 to 343 s each on 16 vCPUs (AMD EPYC, Intel Xeon)."]}